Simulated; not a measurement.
{"formula": "RbPbCoCl5", "space_group": "C2/c", "property": "altermagnetism and spin splitting", "method": {"name": "r²SCAN+U+rVV10 (U = 2.3 eV on Co)", "program": "dft", "known_error": "Its classing of a given order agreed with a second analysis for all 137 antiferromagnets in our tests, so it is as sure as the calculated order and structure."}, "notes": ["The values leave out spin–orbit coupling.", "The remaining notes are on the crystal's structure and ground state.", "In our tests on five chlorides and bromides, the gap in r²SCAN with a U was up to 1.5 eV too narrow.", "With spin–orbit coupling a gap in r²SCAN+U+rVV10 is usually too narrow, so it needn't be nearer the real one than the gap without.", "r²SCAN+U+rVV10 can choose the wrong magnetic order, or give one to a crystal that really has none."], "values": {"is_altermagnet": false, "largest_spin_moment_within_a_sphere_μB": 2.6}, "structure": {"cell": {"a": 9.009, "b": 12.363, "c": 9.739, "beta": 113.53}, "sites": [["Rb", "4e", 0, 0.3589, 0.25], ["Pb", "4a", 0, 0, 0], ["Co", "4e", 0, 0.6858, 0.25], ["Cl", "4e", 0, 0.1057, 0.25], ["Cl", "8f", 0.124, 0.211, 0.6333], ["Cl", "8f", 0.1703, 0.4216, 0.9403]], "relaxed_in": "r²SCAN+U+rVV10 (U = 2.3 eV on Co)", "starting_structure": "a calculated one from the Alexandria database"}, "ground_state": {"method": "r²SCAN+U+rVV10", "program": "dft", "energy_above_hull_meV_per_atom": 69, "magnetic_order": "antiferromagnetic"}, "notes_on_the_results": {"notes": ["In the calculated order, spins are opposed in all of the Co–Co pairs at 5.39 Å and in all at 6.70 Å. The real crystal's pattern can be another.", "It isn't an altermagnet, since an inversion takes one spin's atoms to the other's, which makes the two spins' bands the same at every k-point. None of the orders that were searched is one."]}}